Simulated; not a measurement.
{"property": "core-level binding energies and their shifts (XPS)", "surface": "Mo(110), with half a layer of O in threefold hollows (2×1)", "species": "SiH3(NSi2H6) (trisilylamine), after a reaction on the surface. It is split into H6NSi3 (bonded to the surface's Mo and O) and 3 × H (bonded to the surface's Mo). Within the adsorbate 3 Si–H bonds opened.", "structure_from": "r²SCAN+rVV10 in our DFT code relaxed it, after a search with a learned potential. That search was for the whole adsorbate and met this product on the way, so other products may lie lower, and the barrier to it wasn't calculated. In that functional it lies at -3.54 eV from the clean slab and the free adsorbate.", "series": ["Core levels of the products of the adsorption of the monoaminosilanes on Mo(110), with half a layer of O in threefold hollows (2×1), changing the amino group", "Core levels of the products of the adsorption of SiH3(NSi2H6) on metals with adsorbed O, changing the metal, with its usual cover of O", "Core levels of the products of the adsorption of SiH3(NSi2H6) on the metals, nitrides and oxides that meet in selective deposition, changing the surface"], "slab": "The slab was cut from the bulk crystal, with 4 atomic layers. The lowest 2 are held at the bulk's places. Here its cell has 64 Mo, 8 O, 3 Si, 9 H and N in all, on 1.12 nm², which makes 0.89 of the added species per nm². The pattern of O is borrowed from W(110).", "definition": "A binding energy is the energy that takes one electron out of that atom's core shell, with the other electrons relaxed and the nuclei held, as in the main line of an X-ray photoelectron spectrum (XPS). It counts from the Fermi level. For a shift from a gas, the clean face's work function is added. A shift is this line less the other, so that a positive one is a higher binding energy. Its initial-state part is the change in the depth of the shell's Kohn–Sham level without a hole, and its final-state part is the rest, which is negative where the hole is better screened. Satellites, multiplets and vibrations are left out.", "method": "Plane-wave PAW DFT in VASP 6.6.1, in r²SCAN, RPBE and PBEsol, all on that one structure, with a cutoff of 450 eV, real-space projectors, Gaussian smearing of 0.15 eV, a Γ-centred 3×3 mesh, and the Coulomb kernel cut off across the vacuum. The PAW files are Mo_sv, O, Si_GW, H and N_GW. Each energy is the difference of two self-consistent total energies, with and without the hole (ΔSCF). The hole is spherical and has no spin, and the rest of the core is frozen. The runs have no spin. The electron goes to the Fermi level. Our own classical correction, for a charge and its mirror image with the calculated dipole, takes out the repulsion of the hole's periodic images. Charges are Bader's, from critic2, and count the hole's own. They're only a rough guide to a shift, since a hole makes its atom's basin swell, and the border between two atoms of one element moves easily. So a species' gain of Bader electrons overstates what the hole draws from the slab, most of all where its atom is bonded to the surface. A bond here is a distance within about 0.4 Å of the sum of two covalent radii. For H that is 0.3 Å, so a line's fragment may be named without an H that bridges to the surface.", "scale": "The calculation gives only differences, so each functional is made to match one measured line of each element, which no shift depends on: Si 2p3/2 at 107.1 eV in SiH4 gas (our estimate from the 107.3 eV that Ozaki et al., 2016 give for Si 2p, which we take for the doublet's centre); N 1s at 405.52 eV in NH3 gas (as given by Jana and Herbert, 2023); Mo 3d5/2 at 227.9 eV from the Fermi level in molybdenum (as given by the X-Ray Data Booklet); O 1s at 539.9 eV in H2O gas (as given by Ozaki et al., 2016).", "known_errors": "Our lab check was on faces of metals, clean and with atoms or small molecules. r²SCAN missed 19 measured shifts of the substrate's own top atoms by 0.07 eV on average, or 20% of their mean size (RPBE by 0.06 eV and PBEsol by 0.06 eV), and by 0.1 at most, and had the right sign in 15 of the 15 of 0.2 eV or more. It missed 34 binding energies by 0.20 eV on average, or 0.05% (RPBE by 0.26 eV and PBEsol by 0.27 eV), and by 0.7 at most. In a change of those from one species or surface to another it missed by 0.29 eV, or 23% of the changes' mean size. That met our own marks. It had no case like this one, with such a species on this sort of substrate, so these values' errors may be larger. On the molecules by which we chose the PAW files, r²SCAN's shifts differed on average from those of all-electron PySCF, whose whole core relaxes, by 0.18 eV for Si (7%; 6 molecules; 0.11 eV in the final-state part alone), 0.04 eV for N (1%; 8 molecules; 0.02 eV in the final-state part alone), 0.17 eV for Mo (3%; 4 molecules; 0.04 eV in the final-state part alone) and 0.03 eV for O (2%; 8 molecules; 0.05 eV in the final-state part alone). In tests on Al, Cu or Ru, a line moved by 0.02 eV on average and 0.07 at most with the holes twice as far apart, at the same coverage (6 holes, in PBEsol); by 0.01 eV on average and 0.02 at most with a finer k-mesh (6 holes, in PBEsol); by 0.04 eV on average and 0.14 at most with a cutoff of 600 eV and exact projectors (6 holes, in r²SCAN). At the top of a tall species the holes' distance moved one by 0.11 eV. No thicker slab of a metal was tested. No shift of a surface species from a free molecule was checked against measurements, and such a one also has the error of the face's vacuum level. The lines are for this coverage, and include the field of the species in the other cells. In three PBEsol tests outside metals, a quarter of the coverage moved a line by 0.14 to 0.37 eV, or 14 to 27% of the species' change to the vacuum level. A line also depends on its structure: bonds 0.02 Å shorter moved one molecule's Hf 4f by 0.22 eV.", "substrate": {"about": "Its own lines are of a hole in a supercell of 64 atoms of the bulk crystal, at the slab's calculated lattice. The scales' crystals have lattices of their own, so even a pure metal's line can differ a little from the one that sets its scale.", "binding_energy_eV": {"Mo 3d5/2": {"r²SCAN": 227.9, "RPBE": 227.9, "PBEsol": 227.9}}, "clean_face's_work_function_eV": {"r²SCAN": 5.09, "RPBE": 4.9, "PBEsol": 5.16}, "work_function_with_the_species_in_r²SCAN_eV": 4.54}, "lines": [{"line": "Si 2p3/2", "atom": "Si1", "which_is": "Si in H6NSi3, bonded to 2 H and N, and to Mo of the surface", "atoms_like_it_with_itself": 1, "bond_lengths_ang": {"H": [1.49, 1.49], "N": [1.8], "surface Mo": [2.64]}, "height_over_the_clean_face's_outermost_heavy_atom_ang": 1.4, "binding_energy_eV": {"r²SCAN": 99.88, "RPBE": 99.95, "PBEsol": 99.96}, "shifts": [{"from": "free SiH3(NSi2H6)'s Si bonded to 3 H and N", "eV": {"r²SCAN": -2.19, "RPBE": -2.23, "PBEsol": -1.99}, "initial-state_part_in_r²SCAN_eV": 0.74, "final-state_part_in_r²SCAN_eV": -2.93}], "in_r²SCAN": {"bader_charge_without_and_with_the_hole_e": [1.92, 1.29], "species'_gain_of_bader_electrons_with_the_hole": 0.81, "correction_for_the_hole's_images_already_included_eV": -0.02}}, {"line": "N 1s", "atom": "N2", "which_is": "N in H6NSi3, bonded to 3 Si", "atoms_like_it_with_itself": 1, "bond_lengths_ang": {"Si": [1.72, 1.72, 1.8]}, "height_over_the_clean_face's_outermost_heavy_atom_ang": 2.1, "binding_energy_eV": {"r²SCAN": 397.62, "RPBE": 397.65, "PBEsol": 397.78}, "shifts": [{"from": "free SiH3(NSi2H6)'s N bonded to 3 Si", "eV": {"r²SCAN": -1.16, "RPBE": -1.25, "PBEsol": -1.08}, "initial-state_part_in_r²SCAN_eV": 0.94, "final-state_part_in_r²SCAN_eV": -2.1}], "in_r²SCAN": {"bader_charge_without_and_with_the_hole_e": [-2.29, -1.74], "species'_gain_of_bader_electrons_with_the_hole": 0.55, "correction_for_the_hole's_images_already_included_eV": -0.06}}, {"line": "Si 2p3/2", "atom": "Si3", "which_is": "Si in H6NSi3, bonded to 2 H and N, and to O of the surface", "atoms_like_it_with_itself": 2, "bond_lengths_ang": {"H": [1.47, 1.48], "N": [1.72], "surface O": [1.69]}, "height_over_the_clean_face's_outermost_heavy_atom_ang": 1.9, "binding_energy_eV": {"r²SCAN": 101.64, "RPBE": 101.6, "PBEsol": 101.53}, "shifts": [{"from": "free SiH3(NSi2H6)'s Si bonded to 3 H and N", "eV": {"r²SCAN": -0.43, "RPBE": -0.58, "PBEsol": -0.42}, "initial-state_part_in_r²SCAN_eV": 1.54, "final-state_part_in_r²SCAN_eV": -1.97}], "in_r²SCAN": {"bader_charge_without_and_with_the_hole_e": [2.87, 2.41], "species'_gain_of_bader_electrons_with_the_hole": 0.61, "correction_for_the_hole's_images_already_included_eV": -0.06}}, {"line": "Mo 3d5/2", "atom": "Mo4", "which_is": "surface Mo bonded to H, O and 10 Mo, and to Si of the species", "atoms_like_it_with_itself": 1, "bond_lengths_ang": {"H": [2.02], "O": [2.13], "Mo": "2.61 to 3.30", "species Si": [2.64]}, "height_over_the_clean_face's_outermost_heavy_atom_ang": -1.1, "binding_energy_eV": {"r²SCAN": 227.96, "RPBE": 227.93, "PBEsol": 227.92}, "shifts": [{"from": "the substrate's own line", "eV": {"r²SCAN": 0.06, "RPBE": 0.04, "PBEsol": 0.02}, "initial-state_part_in_r²SCAN_eV": 0.16, "final-state_part_in_r²SCAN_eV": -0.1}], "in_r²SCAN": {"bader_charge_without_and_with_the_hole_e": [0.44, -0.04], "correction_for_the_hole's_images_already_included_eV": 0.0}}, {"line": "O 1s", "atom": "O5", "which_is": "surface O bonded to 3 Mo, and to Si of the species", "atoms_like_it_with_itself": 2, "bond_lengths_ang": {"Mo": [2.09, 2.2, 2.25], "species Si": [1.69]}, "height_over_the_clean_face's_outermost_heavy_atom_ang": 0.2, "binding_energy_eV": {"r²SCAN": 531.62, "RPBE": 531.6, "PBEsol": 531.82}, "in_r²SCAN": {"bader_charge_without_and_with_the_hole_e": [-1.42, -0.91], "range_of_the_like_atoms'_initial-state_shifts_from_this_one_eV": [0.0, 0.05], "correction_for_the_hole's_images_already_included_eV": -0.01}}, {"line": "Mo 3d5/2", "atom": "Mo6", "which_is": "surface Mo bonded to O, H and 10 Mo", "atoms_like_it_with_itself": 5, "bond_lengths_ang": {"O": [2.03], "H": [2.07], "Mo": "2.62 to 3.23"}, "height_over_the_clean_face's_outermost_heavy_atom_ang": -1.2, "binding_energy_eV": {"r²SCAN": 228.01, "RPBE": 227.97, "PBEsol": 227.96}, "shifts": [{"from": "the substrate's own line", "eV": {"r²SCAN": 0.12, "RPBE": 0.08, "PBEsol": 0.07}, "initial-state_part_in_r²SCAN_eV": 0.23, "final-state_part_in_r²SCAN_eV": -0.11}], "in_r²SCAN": {"bader_charge_without_and_with_the_hole_e": [0.48, 0.03], "range_of_the_like_atoms'_initial-state_shifts_from_this_one_eV": [-0.12, 0.11], "correction_for_the_hole's_images_already_included_eV": 0.0}}, {"line": "Mo 3d5/2", "atom": "Mo7", "which_is": "surface Mo bonded to 2 O, H and 10 Mo", "atoms_like_it_with_itself": 3, "bond_lengths_ang": {"O": [2.01, 2.06], "H": [2.06], "Mo": "2.61 to 3.22"}, "height_over_the_clean_face's_outermost_heavy_atom_ang": -1.1, "binding_energy_eV": {"r²SCAN": 228.32, "RPBE": 228.26, "PBEsol": 228.25}, "shifts": [{"from": "the substrate's own line", "eV": {"r²SCAN": 0.42, "RPBE": 0.37, "PBEsol": 0.35}, "initial-state_part_in_r²SCAN_eV": 0.51, "final-state_part_in_r²SCAN_eV": -0.09}], "in_r²SCAN": {"bader_charge_without_and_with_the_hole_e": [0.76, 0.29], "range_of_the_like_atoms'_initial-state_shifts_from_this_one_eV": [-0.12, 0.0], "correction_for_the_hole's_images_already_included_eV": 0.0}}], "agreement_of_the_functionals": {"shifts_whose_sign_they_agree_on": 4, "shifts_whose_sign_they_disagree_on": 0, "other_shifts_within_0.1_eV_of_zero_in_one_or_more": 2, "their_mean_span": "0.12 eV, or 17% of the shifts' mean size"}, "clean_face's_top_atoms'_binding_energies_in_r²SCAN_eV": ["O bonded to 3 Mo, 0.0 Å deep: 530.12", "Mo bonded to 2 O and 10 Mo, 1.1 Å deep: 228.29", "Mo bonded to O and 10 Mo, 1.2 Å deep: 228.05", "Mo bonded to 14 Mo, 3.4 Å deep: 228.01"], "structure": {"about": "In Å, with z along the outward normal. The atoms with lines are numbered, and the rest of the species and the slab's nearest atoms follow.", "cell_ang": [[10.891, 0.0, 0.0], [-3.63, 10.268, 0.0], [0.0, 0.0, 21.0]], "atoms": ["Si1 0.00 0.00 0.00", "N2 -1.54 -0.59 0.71", "Si3 -2.90 0.44 0.49", "Mo4 0.76 -0.51 -2.48", "O5 -2.24 -2.36 -1.17", "Mo6 2.63 -5.60 -2.60", "Mo7 4.54 -3.23 -2.55", "H 0.04 1.44 0.38", "H 1.06 -0.74 0.74", "Si -1.90 -2.25 0.48", "H -0.73 -3.10 0.79", "H -3.12 -2.65 1.20", "H -4.10 -0.10 1.17", "H -2.60 1.84 0.83", "O -3.20 0.33 -1.17", "O 3.18 -2.28 -1.41", "H 0.51 -2.23 -1.45", "O 4.08 -4.86 -1.39", "H 5.96 -2.16 -1.49", "H 2.27 -7.33 -1.50", "Mo -0.91 -3.20 -2.56", "O 2.37 0.33 -1.36", "Mo 7.15 -3.10 -2.61", "Mo -1.84 -0.61 -2.54", "Mo 0.01 -5.75 -2.55", "O -1.39 -4.85 -1.40", "Mo 3.64 -4.45 -4.75", "Mo 1.74 -3.11 -2.57", "O 5.02 -7.40 -1.40", "Mo -0.08 2.01 -2.54", "Mo 1.83 -7.01 -4.80", "Mo 5.48 -5.79 -2.53", "Mo 3.66 -0.62 -2.55", "Mo 1.85 0.69 -4.74", "Mo 5.45 -1.88 -4.81", "Mo 0.01 -1.88 -4.79", "O -0.48 -7.37 -1.42", "Mo 0.92 -4.44 -4.81"]}, "run_times": ["the ground state of a slab in VASP, in PBEsol and then RPBE and then r²SCAN (85 atoms): 1,691 s on 16 vCPUs (AMD EPYC).", "a core hole of a slab in VASP, in PBEsol and then RPBE and then r²SCAN, 7 runs (85 atoms): 2,252 to 3,620 s each on 16 vCPUs (AMD EPYC, Intel Xeon)."]}